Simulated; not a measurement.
{"material": "monolayer Bi₂Te₃ on IrO₂(110)", "family": "contacts to monolayer semiconductors", "design": {"channel": "Bi2Te3", "contact": "IrO2", "face": null}, "system": "monolayer Bi₂Te₃ on IrO₂(110)", "channel": "Bi₂Te₃", "contact": "IrO₂", "contact_structure": "rutile", "contact_face": "(110)", "method": "One unstrained sheet on a slab of the contact, relaxed in r²SCAN+rVV10 by our DFT code, with 0.1 eV of Gaussian smearing, from a structure that the learned potential PET-MAD had chosen and relaxed. The Fermi level and the electrostatic potential are from r²SCAN+rVV10 single points in our DFT code. The work of separation is from r²SCAN+rVV10 single points on the whole and its two parts, in our DFT code. The free sheet's HSE06 band edges, from our DFT code, with spin–orbit shifts from HSE06 runs with and without the coupling in our DFT code, are placed by the electrostatic potential at the sheet's innermost atoms. The values are the cells' weighted mean. The check against measurements used spin–orbit shifts from r²SCAN+rVV10 in VASP, and wasn't repeated with the shifts that are used here.", "check_against_measurements": {"summary": "Against published spectra of 18 monolayers on clean conductors (such as those of Bruix et al.), hole barriers were 0.20 eV off (root mean square, and 0.64 at worst), and the change from one channel to another 0.13 eV off, while three monolayer transistors' electron barriers (Xing et al. and Liu et al.) were 0.16 to 0.63 eV under the calculated ones. The change from one contact to another is much less sure: in those spectra it was 0.23 eV off, no better than predicting no change (0.20), and in devices, mostly of thicker flakes that were calculated as one sheet, it was 0.34 eV off against 0.42, a gain that rests on one laboratory's series, with only 5 of 14 large calculated changes measured at half their size or more. One more measured contact gave no result, as its relaxation didn't settle. A later comparison, with one spectrum each of MoSSe, WSSe, PtTe₂, phosphorene, arsenene and PbI₂ (such as that of Sakano et al.), was worse: their hole barriers were 0.38 eV off (0.73 for phosphorene), and a change of channel 0.41 eV, against 0.73 for predicting none. Beyond those, only the dichalcogenides of Mo and W, PtSe₂, InSe and GaSe were compared. The other properties, the metallic compounds and most of the other contacts weren't.", "properties": {"electron barrier": {"bar": "missed, with an error of 0.23 eV in a change of contact in spectra, against 0.20 for predicting no change, though it met the bar in devices and, over all the spectra, for a change of channel", "least_change_taken_as_resolved": "0.45 eV"}, "hole barrier": {"bar": "missed, with an error of 0.23 eV in a change of contact in spectra, against 0.20 for predicting no change, though it met the bar in devices and, over all the spectra, for a change of channel", "least_change_taken_as_resolved": "0.45 eV"}}, "failed": {"a barrier's change between two contacts, against spectra": "an error in a change of 0.23 eV, against a bar of 0.40 and 0.20 for predicting no change, though it beat that against devices"}}, "limits": "This is an ideal, clean and static contact to an undoped sheet, unlike a metal that is evaporated straight onto one. The free sheet's edges are moved rigidly, which leaves out the contact's screening of the gap and the mixing of their states. Barriers read from transistors can be far lower. Only pure Fe, Co and Ni have spin, and no charge density wave is looked for, though a contact's free top layer can relax into one. The sheet can shift one thin slab's work function by up to about 0.3 eV.", "caution": "Some of these results are doubtful; see the notes after them.", "definitions": "The electron barrier is the sheet's conduction edge less the Fermi level, and the hole barrier the Fermi level less its valence edge. The spacing is between the two facing planes of atoms. The work of separation parts the two without letting either relax.", "free_sheet": {"structure": "quintuple layer", "lattice_A": [4.372, 4.372], "ionisation_energy_eV": 5.577, "electron_affinity_eV": 5.139}, "values": {"electron_barrier_eV": -0.35, "hole_barrier_eV": 0.788, "work_function_of_slab_underside_eV": 6.006, "vacuum_level_change_on_adding_sheet_eV": -1.143, "rigid_work_of_separation_J_per_m2": 1.379, "spacing_between_outer_planes_A": 1.738}, "cells": [{"contact_thickness": "9 planes", "contact_strains": [0.0164, -0.022], "area_A2": 99.32, "weight": 0.5, "values": {"electron_barrier_eV": -0.349, "hole_barrier_eV": 0.787, "work_function_of_slab_underside_eV": 6.008, "vacuum_level_change_on_adding_sheet_eV": -1.143, "rigid_work_of_separation_J_per_m2": 1.385, "spacing_between_outer_planes_A": 1.737}, "largest_force_eV_per_A": 0.032, "structure_from_learned_potential": {"cell_A": [[-8.744, 0.0, 0.0], [2.186, -11.359, 0.0], [0.0, 0.0, 32.296]], "symbols": ["Bi", "Bi", "Te", "Te", "Te", "Bi", "Bi", "Te", "Te", "Te", "Bi", "Bi", "Te", "Te", "Te", "Bi", "Bi", "Te", "Te", "Te", "Bi", "Bi", "Te", "Te", "Te", "Bi", "Bi", "Te", "Te", "Te", "O", "O", "O", "O", "O", "O", "O", "O", "O", "O", "O", "O", "O", "O", "O", "Ir", "Ir", "Ir", "Ir", "Ir", "Ir", "Ir", "Ir", "Ir", "Ir", "O", "O", "O", "O", "O", "O", "O", "O", "O", "O", "O", "O", "O", "O", "O", "O", "O", "O", "O", "O", "Ir", "Ir", "Ir", "Ir", "Ir", "Ir", "Ir", "Ir", "Ir", "Ir", "O", "O", "O", "O", "O", "O", "O", "O", "O", "O", "O", "O", "O", "O", "O", "O", "O", "O", "O", "O", "Ir", "Ir", "Ir", "Ir", "Ir", "Ir", "Ir", "Ir", "Ir", "Ir", "O", "O", "O", "O", "O"], "positions_A": [[-7.433, -18.285, 23.435], [-7.218, -15.916, 19.657], [-5.178, -16.978, 21.529], [-7.369, -18.333, 17.903], [-7.369, -15.856, 25.25], [-9.548, -14.572, 23.516], [-9.542, -12.074, 19.282], [-7.268, -13.213, 21.429], [-8.782, -14.096, 17.238], [-9.598, -12.162, 25.271], [-2.966, -18.483, 23.585], [-2.535, -15.943, 17.909], [-1.038, -17.202, 21.343], [-3.548, -18.662, 17.124], [-2.965, -15.868, 25.204], [-5.172, -14.558, 23.502], [-5.074, -12.145, 19.256], [-2.983, -13.406, 21.478], [-5.342, -14.814, 17.609], [-5.234, -11.997, 25.296], [-7.375, -10.804, 23.632], [-7.367, -8.164, 19.505], [-5.211, -9.675, 21.527], [-7.342, -10.653, 17.951], [-7.509, -8.237, 25.254], [-3.049, -10.908, 23.436], [-2.937, -8.268, 19.523], [-0.962, -9.511, 21.395], [-2.75, -10.945, 17.301], [-3.002, -8.314, 25.222], [0.005, -9.093, 15.699], [-2.244, -6.886, 15.702], [0.032, 0.034, 15.674], [-4.405, -4.552, 15.77], [-6.518, -2.218, 15.704], [-2.436, -0.293, 14.632], [-2.428, -9.375, 14.534], [-0.233, -2.56, 14.56], [-4.594, -7.11, 14.43], [-6.778, -4.843, 14.59], [-6.328, -8.814, 14.486], [0.246, -6.534, 14.645], [-4.149, -11.063, 14.517], [-1.938, -4.274, 14.573], [-4.14, -1.975, 14.584], [-4.394, 0.006, 14.593], [-4.376, -9.084, 14.485], [-2.195, -2.284, 14.595], [-6.535, -6.839, 14.574], [0.019, -4.545, 14.516], [1.076, -10.228, 14.496], [-1.092, -7.961, 14.518], [-7.652, -1.132, 14.505], [-3.262, -5.699, 14.501], [-5.471, -3.392, 14.501], [0.0, -9.087, 13.266], [-2.186, -6.815, 13.266], [0.0, 0.0, 13.266], [-4.372, -4.544, 13.266], [-6.558, -2.272, 13.266], [-6.558, -6.815, 12.56], [0.0, -4.544, 12.56], [-4.372, -9.087, 12.56], [-2.186, -2.272, 12.56], [-4.372, 0.0, 12.56], [-6.815, -9.354, 11.319], [-0.257, -7.082, 11.319], [-6.815, -0.267, 11.319], [-2.443, -4.811, 11.319], [-4.629, -2.539, 11.319], [-4.115, -6.548, 11.319], [-6.301, -4.276, 11.319], [-1.929, -8.82, 11.319], [0.257, -2.005, 11.319], [0.257, -11.092, 11.319], [0.0, -9.087, 11.324], [-2.186, -6.815, 11.324], [0.0, 0.0, 11.324], [-4.372, -4.544, 11.324], [-6.558, -2.272, 11.324], [-5.465, -7.951, 11.324], [1.093, -5.68, 11.324], [-3.279, -10.223, 11.324], [-1.093, -3.408, 11.324], [-3.279, -1.136, 11.324], [-6.558, -6.815, 10.093], [0.0, -4.544, 10.093], [-4.372, -9.087, 10.093], [-2.186, -2.272, 10.093], [-4.372, 0.0, 10.093], [-4.372, -4.544, 9.391], [-6.558, -2.272, 9.391], [-2.186, -6.815, 9.391], [-6.558, -11.359, 9.391], [0.0, -9.087, 9.391], [-4.629, -7.082, 8.061], [-6.815, -4.811, 8.061], [-2.443, -9.354, 8.061], [-0.257, -2.539, 8.061], [-2.443, -0.267, 8.061], [-1.929, -4.276, 8.061], [-4.115, -2.005, 8.061], [0.257, -6.548, 8.061], [-4.115, -11.092, 8.061], [-6.301, -8.82, 8.061], [-6.558, -6.815, 8.152], [0.0, -4.544, 8.152], [-4.372, -9.087, 8.152], [-2.186, -2.272, 8.152], [-4.372, 0.0, 8.152], [-3.279, -5.68, 8.152], [-5.465, -3.408, 8.152], [-1.093, -7.951, 8.152], [-7.651, -1.136, 8.152], [1.093, -10.223, 8.152], [-4.372, -4.544, 7.0], [-6.558, -2.272, 7.0], [-2.186, -6.815, 7.0], [-6.558, -11.359, 7.0], [0.0, -9.087, 7.0]]}, "structure_after_dft": {"cell_A": [[-8.744, 0.0, 0.0], [2.186, -11.359, 0.0], [0.0, 0.0, 32.296]], "symbols": ["Bi", "Bi", "Te", "Te", "Te", "Bi", "Bi", "Te", "Te", "Te", "Bi", "Bi", "Te", "Te", "Te", "Bi", "Bi", "Te", "Te", "Te", "Bi", "Bi", "Te", "Te", "Te", "Bi", "Bi", "Te", "Te", "Te", "O", "O", "O", "O", "O", "O", "O", "O", "O", "O", "O", "O", "O", "O", "O", "Ir", "Ir", "Ir", "Ir", "Ir", "Ir", "Ir", "Ir", "Ir", "Ir", "O", "O", "O", "O", "O", "O", "O", "O", "O", "O", "O", "O", "O", "O", "O", "O", "O", "O", "O", "O", "Ir", "Ir", "Ir", "Ir", "Ir", "Ir", "Ir", "Ir", "Ir", "Ir", "O", "O", "O", "O", "O", "O", "O", "O", "O", "O", "O", "O", "O", "O", "O", "O", "O", "O", "O", "O", "Ir", "Ir", "Ir", "Ir", "Ir", "Ir", "Ir", "Ir", "Ir", "Ir", "O", "O", "O", "O", "O"], "positions_A": [[-7.52, -18.346, 23.353], [-7.354, -16.061, 19.548], [-5.245, -17.016, 21.419], [-7.363, -18.482, 17.863], [-7.49, -15.927, 25.128], [-9.667, -14.654, 23.378], [-9.612, -12.127, 19.342], [-7.389, -13.335, 21.348], [-8.982, -14.158, 17.266], [-9.656, -12.246, 25.143], [-3.06, -18.56, 23.436], [-2.768, -15.987, 17.852], [-1.152, -17.252, 21.168], [-3.509, -18.79, 17.115], [-3.07, -15.984, 25.087], [-5.26, -14.646, 23.417], [-5.206, -12.289, 19.032], [-3.118, -13.491, 21.367], [-5.637, -15.05, 17.272], [-5.294, -12.1, 25.231], [-7.402, -10.942, 23.5], [-7.409, -8.286, 19.526], [-5.243, -9.837, 21.38], [-7.481, -10.729, 17.905], [-7.586, -8.316, 25.076], [-3.128, -11.021, 23.365], [-2.963, -8.378, 19.451], [-1.008, -9.583, 21.347], [-2.828, -10.97, 17.308], [-3.099, -8.393, 25.085], [-0.01, -9.101, 15.707], [-2.265, -6.877, 15.707], [0.05, 0.016, 15.684], [-4.432, -4.579, 15.756], [-6.546, -2.255, 15.733], [-2.438, -0.291, 14.628], [-2.431, -9.359, 14.528], [-0.239, -2.542, 14.554], [-4.588, -7.11, 14.417], [-6.764, -4.836, 14.548], [-6.338, -8.83, 14.469], [0.241, -6.535, 14.645], [-4.168, -11.07, 14.505], [-1.938, -4.284, 14.599], [-4.166, -1.981, 14.584], [-4.403, 0.008, 14.607], [-4.384, -9.084, 14.498], [-2.209, -2.288, 14.626], [-6.54, -6.844, 14.582], [0.035, -4.527, 14.605], [1.072, -10.238, 14.515], [-1.09, -7.956, 14.528], [-7.66, -1.137, 14.507], [-3.264, -5.704, 14.512], [-5.479, -3.396, 14.507], [0.0, -9.087, 13.301], [-2.186, -6.815, 13.301], [0.0, 0.0, 13.301], [-4.372, -4.544, 13.301], [-6.558, -2.272, 13.301], [-6.558, -6.815, 12.587], [0.0, -4.544, 12.587], [-4.372, -9.087, 12.587], [-2.186, -2.272, 12.587], [-4.372, 0.0, 12.587], [-6.815, -9.354, 11.351], [-0.257, -7.082, 11.351], [-6.815, -0.267, 11.351], [-2.443, -4.811, 11.351], [-4.629, -2.539, 11.351], [-4.115, -6.548, 11.351], [-6.301, -4.276, 11.351], [-1.929, -8.82, 11.351], [0.257, -2.005, 11.351], [0.257, -11.092, 11.351], [0.0, -9.087, 11.357], [-2.186, -6.815, 11.357], [0.0, 0.0, 11.357], [-4.372, -4.544, 11.357], [-6.558, -2.272, 11.357], [-5.465, -7.951, 11.357], [1.093, -5.68, 11.357], [-3.279, -10.223, 11.357], [-1.093, -3.408, 11.357], [-3.279, -1.136, 11.357], [-6.558, -6.815, 10.126], [0.0, -4.544, 10.126], [-4.372, -9.087, 10.126], [-2.186, -2.272, 10.126], [-4.372, 0.0, 10.126], [-4.372, -4.544, 9.416], [-6.558, -2.272, 9.416], [-2.186, -6.815, 9.416], [-6.558, -11.359, 9.416], [0.0, -9.087, 9.416], [-4.629, -7.082, 8.132], [-6.815, -4.811, 8.132], [-2.443, -9.354, 8.132], [-0.257, -2.539, 8.132], [-2.443, -0.267, 8.132], [-1.929, -4.276, 8.132], [-4.115, -2.005, 8.132], [0.257, -6.548, 8.132], [-4.115, -11.092, 8.132], [-6.301, -8.82, 8.132], [-6.558, -6.815, 8.2], [0.0, -4.544, 8.2], [-4.372, -9.087, 8.2], [-2.186, -2.272, 8.2], [-4.372, 0.0, 8.2], [-3.279, -5.68, 8.2], [-5.465, -3.408, 8.2], [-1.093, -7.951, 8.2], [-7.651, -1.136, 8.2], [1.093, -10.223, 8.2], [-4.372, -4.544, 7.029], [-6.558, -2.272, 7.029], [-2.186, -6.815, 7.029], [-6.558, -11.359, 7.029], [0.0, -9.087, 7.029]]}}, {"contact_thickness": "12 planes", "contact_strains": [0.0164, -0.022], "area_A2": 99.32, "weight": 0.5, "values": {"electron_barrier_eV": -0.351, "hole_barrier_eV": 0.788, "work_function_of_slab_underside_eV": 6.005, "vacuum_level_change_on_adding_sheet_eV": -1.143, "rigid_work_of_separation_J_per_m2": 1.374, "spacing_between_outer_planes_A": 1.739}, "largest_force_eV_per_A": 0.022, "structure_from_learned_potential": {"cell_A": [[-8.744, 0.0, 0.0], [2.186, -11.359, 0.0], [0.0, 0.0, 35.487]], "symbols": ["Bi", "Bi", "Te", "Te", "Te", "Bi", "Bi", "Te", "Te", "Te", "Bi", "Bi", "Te", "Te", "Te", "Bi", "Bi", "Te", "Te", "Te", "Bi", "Bi", "Te", "Te", "Te", "Bi", "Bi", "Te", "Te", "Te", "O", "O", "O", "O", "O", "O", "O", "O", "O", "O", "O", "O", "O", "O", "O", "Ir", "Ir", "Ir", "Ir", "Ir", "Ir", "Ir", "Ir", "Ir", "Ir", "O", "O", "O", "O", "O", "O", "O", "O", "O", "O", "O", "O", "O", "O", "O", "O", "O", "O", "O", "O", "Ir", "Ir", "Ir", "Ir", "Ir", "Ir", "Ir", "Ir", "Ir", "Ir", "O", "O", "O", "O", "O", "O", "O", "O", "O", "O", "O", "O", "O", "O", "O", "O", "O", "O", "O", "O", "Ir", "Ir", "Ir", "Ir", "Ir", "Ir", "Ir", "Ir", "Ir", "Ir", "O", "O", "O", "O", "O", "O", "O", "O", "O", "O", "Ir", "Ir", "Ir", "Ir", "Ir", "Ir", "Ir", "Ir", "Ir", "Ir", "O", "O", "O", "O", "O", "O", "O", "O", "O", "O", "O", "O", "O", "O", "O"], "positions_A": [[-7.422, -18.268, 26.63], [-7.203, -15.891, 22.851], [-5.169, -16.961, 24.724], [-7.369, -18.305, 21.09], [-7.357, -15.836, 28.442], [-9.536, -14.546, 26.712], [-9.53, -12.059, 22.456], [-7.258, -13.19, 24.622], [-8.773, -14.086, 20.416], [-9.592, -12.135, 28.462], [-2.955, -18.458, 26.783], [-2.521, -15.938, 21.095], [-1.025, -17.178, 24.541], [-3.548, -18.652, 20.3], [-2.954, -15.842, 28.4], [-5.161, -14.537, 26.69], [-5.056, -12.12, 22.448], [-2.971, -13.386, 24.667], [-5.319, -14.79, 20.811], [-5.225, -11.977, 28.486], [-7.365, -10.781, 26.826], [-7.363, -8.139, 22.686], [-5.207, -9.646, 24.72], [-7.328, -10.632, 21.139], [-7.497, -8.216, 28.45], [-3.044, -10.886, 26.622], [-2.929, -8.24, 22.726], [-0.954, -9.494, 24.583], [-2.742, -10.931, 20.48], [-2.993, -8.296, 28.416], [0.004, -9.093, 18.885], [-2.243, -6.886, 18.887], [0.027, 0.029, 18.86], [-4.402, -4.549, 18.954], [-6.516, -2.215, 18.889], [-2.437, -0.293, 17.808], [-2.428, -9.375, 17.71], [-0.233, -2.561, 17.738], [-4.594, -7.109, 17.609], [-6.78, -4.842, 17.77], [-6.328, -8.813, 17.667], [0.246, -6.534, 17.823], [-4.149, -11.063, 17.698], [-1.938, -4.273, 17.75], [-4.14, -1.974, 17.762], [-4.394, 0.006, 17.767], [-4.376, -9.084, 17.658], [-2.195, -2.283, 17.768], [-6.535, -6.838, 17.75], [0.018, -4.546, 17.687], [1.076, -10.228, 17.681], [-1.092, -7.962, 17.702], [-7.652, -1.131, 17.69], [-3.262, -5.699, 17.686], [-5.47, -3.391, 17.686], [0.0, -9.087, 16.454], [-2.186, -6.815, 16.454], [0.0, 0.0, 16.454], [-4.372, -4.544, 16.454], [-6.558, -2.272, 16.454], [-6.558, -6.815, 15.733], [0.0, -4.544, 15.733], [-4.372, -9.087, 15.733], [-2.186, -2.272, 15.733], [-4.372, 0.0, 15.733], [-6.815, -9.354, 14.511], [-0.257, -7.082, 14.511], [-6.815, -0.267, 14.511], [-2.443, -4.811, 14.511], [-4.629, -2.539, 14.511], [-4.115, -6.548, 14.511], [-6.301, -4.276, 14.511], [-1.929, -8.82, 14.511], [0.257, -2.005, 14.511], [0.257, -11.092, 14.511], [0.0, -9.087, 14.514], [-2.186, -6.815, 14.514], [0.0, 0.0, 14.514], [-4.372, -4.544, 14.514], [-6.558, -2.272, 14.514], [-5.465, -7.951, 14.514], [1.093, -5.68, 14.514], [-3.279, -10.223, 14.514], [-1.093, -3.408, 14.514], [-3.279, -1.136, 14.514], [-6.558, -6.815, 13.278], [0.0, -4.544, 13.278], [-4.372, -9.087, 13.278], [-2.186, -2.272, 13.278], [-4.372, 0.0, 13.278], [-4.372, -4.544, 12.555], [-6.558, -2.272, 12.555], [-2.186, -6.815, 12.555], [-6.558, -11.359, 12.555], [0.0, -9.087, 12.555], [-4.629, -7.082, 11.315], [-6.815, -4.811, 11.315], [-2.443, -9.354, 11.315], [-0.257, -2.539, 11.315], [-2.443, -0.267, 11.315], [-1.929, -4.276, 11.315], [-4.115, -2.005, 11.315], [0.257, -6.548, 11.315], [-4.115, -11.092, 11.315], [-6.301, -8.82, 11.315], [-6.558, -6.815, 11.32], [0.0, -4.544, 11.32], [-4.372, -9.087, 11.32], [-2.186, -2.272, 11.32], [-4.372, 0.0, 11.32], [-3.279, -5.68, 11.32], [-5.465, -3.408, 11.32], [-1.093, -7.951, 11.32], [-7.651, -1.136, 11.32], [1.093, -10.223, 11.32], [-4.372, -4.544, 10.098], [-6.558, -2.272, 10.098], [-2.186, -6.815, 10.098], [-6.558, -11.359, 10.098], [0.0, -9.087, 10.098], [-2.186, -2.272, 9.39], [-2.186, -11.359, 9.39], [0.0, -4.544, 9.39], [-4.372, -9.087, 9.39], [-6.558, -6.815, 9.39], [-4.372, -4.544, 8.153], [-6.558, -2.272, 8.153], [-2.186, -6.815, 8.153], [-6.558, -11.359, 8.153], [0.0, -9.087, 8.153], [-1.093, -3.408, 8.153], [-3.279, -1.136, 8.153], [-7.651, -5.68, 8.153], [-3.279, -10.223, 8.153], [-5.465, -7.951, 8.153], [-2.443, -4.811, 8.062], [-4.629, -2.539, 8.062], [-0.257, -7.082, 8.062], [-6.815, -0.267, 8.062], [-6.815, -9.354, 8.062], [0.257, -2.005, 8.062], [0.257, -11.092, 8.062], [-6.301, -4.276, 8.062], [-1.929, -8.82, 8.062], [-4.115, -6.548, 8.062], [-2.186, -2.272, 7.0], [-2.186, -11.359, 7.0], [0.0, -4.544, 7.0], [-4.372, -9.087, 7.0], [-6.558, -6.815, 7.0]]}, "structure_after_dft": {"cell_A": [[-8.744, 0.0, 0.0], [2.186, -11.359, 0.0], [0.0, 0.0, 35.487]], "symbols": ["Bi", "Bi", "Te", "Te", "Te", "Bi", "Bi", "Te", "Te", "Te", "Bi", "Bi", "Te", "Te", "Te", "Bi", "Bi", "Te", "Te", "Te", "Bi", "Bi", "Te", "Te", "Te", "Bi", "Bi", "Te", "Te", "Te", "O", "O", "O", "O", "O", "O", "O", "O", "O", "O", "O", "O", "O", "O", "O", "Ir", "Ir", "Ir", "Ir", "Ir", "Ir", "Ir", "Ir", "Ir", "Ir", "O", "O", "O", "O", "O", "O", "O", "O", "O", "O", "O", "O", "O", "O", "O", "O", "O", "O", "O", "O", "Ir", "Ir", "Ir", "Ir", "Ir", "Ir", "Ir", "Ir", "Ir", "Ir", "O", "O", "O", "O", "O", "O", "O", "O", "O", "O", "O", "O", "O", "O", "O", "O", "O", "O", "O", "O", "Ir", "Ir", "Ir", "Ir", "Ir", "Ir", "Ir", "Ir", "Ir", "Ir", "O", "O", "O", "O", "O", "O", "O", "O", "O", "O", "Ir", "Ir", "Ir", "Ir", "Ir", "Ir", "Ir", "Ir", "Ir", "Ir", "O", "O", "O", "O", "O", "O", "O", "O", "O", "O", "O", "O", "O", "O", "O"], "positions_A": [[-7.538, -18.378, 26.518], [-7.366, -16.089, 22.708], [-5.265, -17.051, 24.589], [-7.372, -18.511, 21.027], [-7.504, -15.961, 28.299], [-9.686, -14.694, 26.552], [-9.639, -12.147, 22.509], [-7.405, -13.368, 24.517], [-8.989, -14.172, 20.434], [-9.669, -12.279, 28.313], [-3.075, -18.584, 26.608], [-2.779, -15.999, 21.021], [-1.163, -17.284, 24.346], [-3.512, -18.804, 20.282], [-3.087, -16.021, 28.258], [-5.281, -14.676, 26.582], [-5.247, -12.297, 22.251], [-3.129, -13.529, 24.538], [-5.647, -15.059, 20.45], [-5.306, -12.134, 28.399], [-7.418, -10.973, 26.672], [-7.419, -8.31, 22.685], [-5.253, -9.879, 24.538], [-7.504, -10.758, 21.069], [-7.601, -8.351, 28.244], [-3.139, -11.055, 26.532], [-2.969, -8.41, 22.613], [-1.017, -9.609, 24.518], [-2.85, -10.991, 20.486], [-3.118, -8.428, 28.253], [-0.008, -9.1, 18.879], [-2.264, -6.875, 18.877], [0.054, 0.022, 18.854], [-4.435, -4.583, 18.922], [-6.543, -2.252, 18.896], [-2.438, -0.29, 17.798], [-2.431, -9.359, 17.702], [-0.239, -2.541, 17.724], [-4.589, -7.109, 17.586], [-6.765, -4.835, 17.714], [-6.338, -8.829, 17.635], [0.242, -6.536, 17.809], [-4.166, -11.069, 17.672], [-1.937, -4.285, 17.765], [-4.164, -1.982, 17.749], [-4.402, 0.008, 17.774], [-4.383, -9.084, 17.666], [-2.208, -2.289, 17.794], [-6.541, -6.844, 17.747], [0.035, -4.526, 17.768], [1.073, -10.236, 17.683], [-1.09, -7.957, 17.696], [-7.659, -1.136, 17.675], [-3.265, -5.705, 17.68], [-5.479, -3.395, 17.675], [0.0, -9.087, 16.471], [-2.186, -6.815, 16.471], [0.0, 0.0, 16.471], [-4.372, -4.544, 16.471], [-6.558, -2.272, 16.471], [-6.558, -6.815, 15.754], [0.0, -4.544, 15.754], [-4.372, -9.087, 15.754], [-2.186, -2.272, 15.754], [-4.372, 0.0, 15.754], [-6.815, -9.354, 14.535], [-0.257, -7.082, 14.535], [-6.815, -0.267, 14.535], [-2.443, -4.811, 14.535], [-4.629, -2.539, 14.535], [-4.115, -6.548, 14.535], [-6.301, -4.276, 14.535], [-1.929, -8.82, 14.535], [0.257, -2.005, 14.535], [0.257, -11.092, 14.535], [0.0, -9.087, 14.537], [-2.186, -6.815, 14.537], [0.0, 0.0, 14.537], [-4.372, -4.544, 14.537], [-6.558, -2.272, 14.537], [-5.465, -7.951, 14.537], [1.093, -5.68, 14.537], [-3.279, -10.223, 14.537], [-1.093, -3.408, 14.537], [-3.279, -1.136, 14.537], [-6.558, -6.815, 13.316], [0.0, -4.544, 13.316], [-4.372, -9.087, 13.316], [-2.186, -2.272, 13.316], [-4.372, 0.0, 13.316], [-4.372, -4.544, 12.582], [-6.558, -2.272, 12.582], [-2.186, -6.815, 12.582], [-6.558, -11.359, 12.582], [0.0, -9.087, 12.582], [-4.629, -7.082, 11.353], [-6.815, -4.811, 11.353], [-2.443, -9.354, 11.353], [-0.257, -2.539, 11.353], [-2.443, -0.267, 11.353], [-1.929, -4.276, 11.353], [-4.115, -2.005, 11.353], [0.257, -6.548, 11.353], [-4.115, -11.092, 11.353], [-6.301, -8.82, 11.353], [-6.558, -6.815, 11.357], [0.0, -4.544, 11.357], [-4.372, -9.087, 11.357], [-2.186, -2.272, 11.357], [-4.372, 0.0, 11.357], [-3.279, -5.68, 11.357], [-5.465, -3.408, 11.357], [-1.093, -7.951, 11.357], [-7.651, -1.136, 11.357], [1.093, -10.223, 11.357], [-4.372, -4.544, 10.133], [-6.558, -2.272, 10.133], [-2.186, -6.815, 10.133], [-6.558, -11.359, 10.133], [0.0, -9.087, 10.133], [-2.186, -2.272, 9.422], [-2.186, -11.359, 9.422], [0.0, -4.544, 9.422], [-4.372, -9.087, 9.422], [-6.558, -6.815, 9.422], [-4.372, -4.544, 8.206], [-6.558, -2.272, 8.206], [-2.186, -6.815, 8.206], [-6.558, -11.359, 8.206], [0.0, -9.087, 8.206], [-1.093, -3.408, 8.206], [-3.279, -1.136, 8.206], [-7.651, -5.68, 8.206], [-3.279, -10.223, 8.206], [-5.465, -7.951, 8.206], [-2.443, -4.811, 8.139], [-4.629, -2.539, 8.139], [-0.257, -7.082, 8.139], [-6.815, -0.267, 8.139], [-6.815, -9.354, 8.139], [0.257, -2.005, 8.139], [0.257, -11.092, 8.139], [-6.301, -4.276, 8.139], [-1.929, -8.82, 8.139], [-4.115, -6.548, 8.139], [-2.186, -2.272, 7.035], [-2.186, -11.359, 7.035], [0.0, -4.544, 7.035], [-4.372, -9.087, 7.035], [-6.558, -6.815, 7.035]]}}], "notes_on_the_results": {"notes": ["in the first cell, the atoms of the sheet's lowest plane lie from 1.40 to 2.19 Å over the contact's top plane, and the barriers are means over places that differ by up to 0.55 eV", "in the second cell, the atoms of the sheet's lowest plane lie from 1.40 to 2.18 Å over the contact's top plane, and the barriers are means over places that differ by up to 0.54 eV", "a negative electron barrier means that there is none, and its size is overstated, by up to 0.79 eV, since in the slab's own method, which has no spin–orbit coupling, that band begins to fill so much later", "a bond in the sheet has changed by over 10%, so the barriers only say where the free sheet's edges would lie"]}, "run_times": ["starting structure from the learned potential PET-MAD, 2 runs (120 to 150 atoms): 135 to 153 s each on 16 vCPUs (AMD EPYC, Intel Xeon).", "r²SCAN+rVV10 relaxation in our DFT code, 2 runs (120 to 150 atoms): 917 to 1,859 s each on 60 vCPUs (AMD EPYC).", "r²SCAN+rVV10 single point in our DFT code, 2 runs (120 to 150 atoms): 256 to 273 s each on 60 vCPUs (AMD EPYC).", "r²SCAN+rVV10 single points on the whole and its two parts in our DFT code, 2 runs (120 to 150 atoms): 311 to 318 s each on 60 vCPUs (AMD EPYC, Intel Xeon).", "HSE06 run on the free sheet of Bi₂Te₃ for its spin–orbit shifts, without the coupling, started from r²SCAN, in our DFT code (5 atoms): 61 s on 16 vCPUs (Intel Xeon).", "HSE06 run on the free sheet of Bi₂Te₃ for its spin–orbit shifts, with the coupling, started from r²SCAN, in our DFT code (5 atoms): 1,877 s on 16 vCPUs (Intel Xeon)."]}